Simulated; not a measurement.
{"formula": "HfO2", "space_group": "P4_2/mnm", "property": "point defect", "of": {"defect": "interstitial H"}, "method": {"name": "HSE06 supercell at one k-point, with the atoms held where r²SCAN left them after a search in PBEsol, and corrected for its size", "program": "VASP 6.6.1, with our DFT code for the band gap and the permittivities, and pydefect 0.10.1 for the correction", "known_error": "Hydrogen's levels were 0.09 eV from measured ones on average in eight semiconductors, though in wide gaps it came out deep where a shallow state is also seen."}, "notes": ["Charges from +1 to −1 were calculated, in a supercell of 72 atoms whose images lie 9.7 Å apart. There, at one mean-value k-point, away from Γ, VASP relaxed eleven defect structures with PBEsol, and then, with r²SCAN, the best at each charge that the defect held. A relaxation stops, often at its first step in the second functional, once it is predicted to gain under 4 meV more in the first or 8 meV in the second, and that gain is counted. One that runs out of steps may have up to 50 meV left. The size correction (after Kumagai and Oba) uses a static permittivity of 25 to 29 by axis.", "VASP then ran HSE06 on four of the defect's structures and on the perfect cell, with the atoms held. Those are the states that were stable in r²SCAN or might become so, and the hybrid hasn't tested any other charge. The valence-band top is the perfect cell's highest level, moved by r²SCAN's step from its k-point to the true top, and the gap of 5.6 eV is HSE06's by our DFT code. These values leave out spin–orbit coupling, which hardly changes the ground state's gap.", "Only the nearest neighbours are listed, so longer bonds may be left out.", "The remaining notes are on the crystal's structure and ground state.", "The gap in r²SCAN is typically 20 to 30% too narrow, by our tests."], "caution": "Some of these results are doubtful; see the notes after them.", "structure": {"cell": {"a": 4.838, "c": 3.22}, "sites": [["Hf", "2a", 0, 0, 0], ["O", "4f", 0.3051, 0.3051, 0]], "relaxed_in": "r²SCAN", "starting_structure": "a calculated one from the Materials Project"}, "values": {"host_band_gap_eV": 5.63, "stable_charges": [1, -1], "transition_levels": [{"charges": "+1/-1", "above_valence_band_eV": 4.16, "below_conduction_band_eV": 1.48}]}, "ground_state": {"method": "r²SCAN", "program": "our DFT code", "energy_above_hull_meV_per_atom": 41, "magnetic_order": "none"}, "notes_on_the_results": {"notes": ["As the Fermi level rises through the gap, the defect's charge goes from +1 to −1. (+1/−1) lies 4.16 eV above the valence-band top and 1.48 eV below the conduction-band bottom. It takes more than one electron at once (negative U), and there the charge 0 lies 1.46 eV higher by a hydrogen-like estimate.", "Counting from the valence-band top, the study from r²SCAN's energies, in the same gap, has (+1/−1) at 4.02 eV.", "At a charge of +1, it has 1 O at 1.00 Å. At a charge of −1, it has 3 Hf at 1.91 to 1.97 Å and 4 O at 2.04 to 2.18 Å.", "HSE06 often makes so wide a gap too narrow, by a few tenths of an eV or, in the widest, by over 2 eV, so levels may lie further from one edge or both than is given, and one just inside the true gap may be missed.", "The remaining notes are on the crystal's structure and ground state.", "The crystal lies 41 meV per atom above another structure of this formula, a measured one (COD 1528988) in space group P2_1/c."]}, "run_times": {"this_property": ["Our DFT code, r²SCAN single point (6 atoms, 175 k-points): 6 s on 4 vCPUs (Intel Xeon).", "Our DFT code, HSE06 single point with band energies (6 atoms, 64 k-points, bands at 1 k-point): 12 s on 16 vCPUs (Intel Xeon).", "Our DFT code, r²SCAN single point with band energies (6 atoms, 250 k-points, bands at 4 k-points): 4 s on 4 vCPUs (Intel Xeon).", "Our DFT code, r²SCAN DFPT Γ-point phonons, permittivity and Born charges with their ground state (6 atoms, 175 k-points, further k-points of its own for the field's response): 26 s on 4 vCPUs (Intel Xeon).", "pydefect, finite-size charge corrections, 20 runs: 2 to 4 s each on 4 vCPUs (AMD EPYC), summing to 44 s.", "Its runs, timed or not, include those on the perfect crystal, and the semilocal search for the defect's structures."]}}